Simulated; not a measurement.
{"fragment": "SiH2Cl", "formula": "SiH2Cl", "covered_by": "Co*, 24 in the cell, or 20.5 a nm²", "face": "CoSi(100)", "about": "Part of a network of reactions for the thermal atomic layer deposition of CoSi on itself. The slab was cut from the crystal at rev-vdW-DF2's lattice (a = 4.419 Å), and is 7.5 Å thick, with its lowest 50% of atoms held and Co and Si outermost. In rev-vdW-DF2 it had the lowest surface energy, by only 1 to 3%, of 29 endings of 6 low-index faces that aren't polar, each in its smallest cell, at chemical potentials midway between those of the film's equilibria with its two neighbouring solids. In rev-vdW-DF2's tests of this slab with Cl, CO and an adatom, a finer k-mesh than the energies' moved an energy of adsorption by up to 0.008 eV (0.5%), a wider cell (where the site was the same) by 0.005 eV (0.3%), and more held layers by 0.01 eV (0.7%), where the percentages are of those energies' mean size. The clean slab has no moment in rev-vdW-DF2, but r²SCAN+rVV10 has a magnetic state that is 20 meV an atom lower, which isn't used.", "method": "Plane-wave PAW DFT in our DFT code. rev-vdW-DF2 made the structures and vibrations, from starts that learned potentials proposed, and r²SCAN+rVV10, optB88-vdW and RPBE are single points on those structures. optB88-vdW is close kin to rev-vdW-DF2, so their agreement shows little. RPBE has no dispersion, so it binds large fragments too weakly, to the slab and to each other. A star marks what is adsorbed. Energies are electronic, with no zero-point energy unless they say so. PET-MAD ran with D3 dispersion. The slab is Co48Si48, with its lowest 48 atoms held, in a cell of 1.17 nm² by 25 Å, with a dipole correction. Its k-mesh is 2×2 shifted for structures and 3×3 for energies, which are extrapolated from a Gaussian smearing of 0.2 eV. Each energy had a search for lower electronic states. rev-vdW-DF2's also tested for a magnet, and the other methods have spin only where it found one. In a bond or a structure the slab's atoms are marked (s) and the layer's (l), and z is from the slab's highest atom under the layer alone. Atoms count as bonded within 1.22 times the sum of their covalent radii plus 0.1 Å, and hollows of different stacking aren't told apart. Wavenumbers are with the slab held still, so by the reduced mass the stretch of a bond to one of its atoms is too low, by up to about half where that atom is much the lighter. The layer is held still too, so the stretch of a heavy atom's bond to one of its light atoms can be several times too low. The layer serves as the surface. Its atoms stay near their places in the lowest arrangement found in which all touch the slab, and none of the slab's moves by over about 1.8 Å. Each energy is taken against that layer alone. Whatever the equation names is added to the whole layer. Whether such a layer would form, or last at a process's temperature, isn't tested here.", "the_layer_alone_in_rev-vdW-DF2": {"copies_by_their_bonds": {"Co to 1 Co and 1 Si": 12, "Co to 2 Co and 3 Si": 6, "Co to 3 Co and 2 Si": 6}, "contacts_of_bonding_length_between_copies": {"Co–Co": 72}}, "known_errors": ["Against 9 binding energies of H, O and small molecules on Ru, Rh and Ir, derived from measurements, the mean absolute error was 0.33 eV (29% of the mean size) in rev-vdW-DF2, 0.49 (43%) in r²SCAN+rVV10, 0.33 (29%) in optB88-vdW and 0.29 (25%) in RPBE. In rev-vdW-DF2, all of them were too strong. RPBE's error is mostly that of NH₃ and two alkanes, which it binds too weakly or not at all. In rev-vdW-DF2, 7 differences between them of over 0.2 eV (0.61 on average) were 25% off, and 100% had the right sign. So rev-vdW-DF2 missed our pass mark (0.2 eV and 25%, with differences under 50% off and 85% right in sign). Trends between faces are barely tested. No measured case had a halogen, a precursor or a large ligand, or was on Mo or a compound.", "That check is of clean faces. Among spectators only two values were checked, water's binding among O on Ru and CO's barrier to burning among O on Rh (with 0.44 of a layer, against the measured 0.5), and the mean absolute error was 0.18 eV (20% of the mean size) in rev-vdW-DF2, 0.33 (37%) in r²SCAN+rVV10, 0.18 (21%) in optB88-vdW and 0.27 (30%) in RPBE. These are too few for a pass.", "A lower arrangement may exist. A fragment that is no step's reactant has seldom had such a start.", "Of 161 random states and tops on covered faces, a search twice as long from another seed found one lower by over 0.1 eV for 29 (18%), by 1.12 eV at most, and only a higher one for 25. It found one for 1 of the 2 that had none.", "In 14 random cases with no spin in the narrower cells, VASP's r²SCAN+rVV10 gave the saddles' heights over their two ends within 0.008 eV of this program's on average (1.0% of their mean size), and 0.04 eV at worst."], "search": "The learned potential PET-MAD relaxed 40 starts, and then 16 changes to the lowest. Another learned potential relaxed the lowest again, with more starts. DFT relaxed 5 of the proposed structures.", "reaction": "SiH4(g) + HCl(g) → SiH2Cl* + 1.5 H2(g)", "its_energy_eV": {"covered": {"rev-vdW-DF2": -2.98, "optB88-vdW": -2.82, "RPBE": -2.09, "signs": "agree"}, "clean": {"rev-vdW-DF2": -2.28, "r²SCAN+rVV10": -2.54, "optB88-vdW": -2.12, "RPBE": -1.39}}, "rise_from_the_clean_face_eV": {"rev-vdW-DF2": -0.69, "optB88-vdW": -0.7, "RPBE": -0.7, "range": "0.01 eV, 1% of their mean size (0.01 eV without RPBE)", "signs": "agree"}, "in_rev-vdW-DF2": {"bonded": "Si to 5 Co; H to 1 Co (×2)", "bonded_on_the_clean_face": "Si to 2 Co and 2 Si; H to 1 Co; Cl to 1 Co", "bonds_to_the_slab_Å": {"Si1–Co(l)": [2.25, 2.28, 2.34, 2.57, 2.7], "H2–Co(l)": [1.59], "H3–Co(l)": [1.57]}, "own_bonds_Å": {"Si1–H2": 1.76, "Si1–H3": 1.76, "Si1–Cl4": 2.09}, "bader_charge_e": -0.12, "bader_charges_e": {"Si1": 1.43, "H2": -0.42, "H3": -0.4, "Cl4": -0.72}, "work_function_eV": {"the_layer_alone": 5.01, "with_it": 5.13}, "moment_of_the_cell_μB": {"the_layer_alone": 41.32, "with_it": 39.49}, "wavenumbers_cm-1": "58 62 160 202 247 310 474 532 856 859 1572 1649", "structure_Å": "Si1 0.00 0.00 3.24; H2 1.65 0.39 3.69; H3 -0.67 1.56 3.68; Cl4 -0.38 -0.85 5.11; Co(l) -0.54 1.90 2.15; Co(l) -1.85 0.08 1.46; Co(l) 1.91 0.86 2.19; Co(l) -1.20 -2.17 2.17; Co(l) 0.41 -0.80 1.14"}, "doubts": ["Some of these results are doubtful; see the notes after them."], "notes_on_the_results": {"doubts": ["SiH2Cl* has a moment, but r²SCAN+rVV10 would make the whole slab a magnet. So that method ran without spin, and its energy includes rev-vdW-DF2's change with spin, of -4.42 eV.", "In rev-vdW-DF2 1 of 5 starts of SiH2Cl* didn't stay as they were. The lowest of those became SiH* + Cl* + H*, 0.72 eV below the given state, which may be short-lived.", "The layer alone has a moment, but r²SCAN+rVV10 would make the whole slab a magnet. So that method ran without spin, and its energy includes rev-vdW-DF2's change with spin, of -4.89 eV."]}, "run_times": ["a search for a fragment's layers with the learned potential PET-MAD (124 atoms): 4,373 s on 16 vCPUs (AMD EPYC).", "anneals by molecular dynamics, and relaxations with a learned potential, and not DFT (120 atoms): 119 s on one shared H100.", "relaxations with a learned potential, and not DFT, 2 runs (120 to 124 atoms): 2 to 16 s each on one shared H100.", "rev-vdW-DF2 relaxation of a slab in our DFT code, 9 runs (120 to 124 atoms): 285 to 1,307 s each on 16 vCPUs (AMD EPYC, Intel Xeon).", "rev-vdW-DF2 single point on a slab in our DFT code, with a search for lower electronic states, 4 runs (120 to 124 atoms): 221 to 279 s each on 32 vCPUs (AMD EPYC).", "a search for a fragment's poses with the learned potential PET-MAD (124 atoms): 505 s on 16 vCPUs (Intel Xeon).", "r²SCAN+rVV10 single point on a slab in our DFT code, with a search for lower electronic states, 2 runs (120 to 124 atoms): 279 to 428 s each on 16 vCPUs (AMD EPYC).", "rev-vdW-DF2 single point on a slab in our DFT code, with a search for lower electronic states, 3 runs (120 to 124 atoms): 90 to 205 s each on 16 vCPUs (AMD EPYC).", "optB88-vdW single point on a slab in our DFT code, with a search for lower electronic states, 2 runs (120 to 124 atoms): 328 to 360 s each on 32 vCPUs (Intel Xeon).", "RPBE single point on a slab in our DFT code, with a search for lower electronic states, 2 runs (120 to 124 atoms): 483 to 1,202 s each on 32 vCPUs (AMD EPYC, Intel Xeon).", "rev-vdW-DF2 force constants of an adsorbate by finite differences in our DFT code (124 atoms): 1,238 s on 16 vCPUs (AMD EPYC)."]}